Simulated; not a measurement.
{"formula": "BiCuOS", "space_group": "C222_1", "property": "elastic stiffness", "method": {"name": "r²SCAN, from the stresses under strains of about 1% with the atoms relaxed, at 0 K", "program": "dft", "known_error": "In our tests of r²SCAN on semiconductors and insulators without moments, the bulk modulus was typically 6% from the measured one (167 crystals), and the shear modulus 4%, mostly too high (57)."}, "notes": ["The constants are the independent ones, in Voigt's notation, with x along a and y in the plane of a and b.", "The first three moduli are a polycrystal's, as Hill's means of Reuss's and Voigt's bounds, and they give the sound speeds and the Debye temperature. The hydrostatic bulk modulus is a single crystal's, in the limit of zero pressure. The minimum conductivity is Cahill's estimate of what vibrations alone would carry in the same solid fully disordered, at high temperature, and isn't the crystal's.", "An elastically stable crystal can still have unstable vibrations.", "The values leave out spin–orbit coupling.", "The remaining notes are on the crystal's structure and ground state.", "r²SCAN puts Cu's and Ag's filled d levels too high, so such a compound's gap is typically 0.6 to 1.1 eV too narrow, and can close.", "With spin–orbit coupling a gap in r²SCAN is usually too narrow, so it needn't be nearer the real one than the gap without."], "caution": "Some of these results are doubtful; see the notes after them.", "values": {"bulk_modulus_GPa": 58.5, "shear_modulus_GPa": 13.9, "young_modulus_GPa": 38.7, "poisson_ratio": 0.39, "elastically_stable": true, "elastic_constants_GPa": {"C11": 115, "C12": 33.7, "C13": 35.9, "C22": 107, "C23": 29.4, "C33": 107, "C44": 1.6, "C55": 30.5, "C66": 4.2}, "density_g_per_cm3": 6.94, "hydrostatic_bulk_modulus_GPa": 58.4, "bulk_modulus_bounds_GPa": [58.4, 58.6], "shear_modulus_bounds_GPa": [5.2, 22.6], "universal_anisotropy_index": 17, "bulk_over_shear_modulus": 4.21, "young_moduli_along_x_y_z_GPa": [97.4, 93.5, 92.4], "linear_compressibilities_along_x_y_z_per_TPa": [5.03, 6.12, 5.96], "longitudinal_sound_speed_km_per_s": 3.33, "transverse_sound_speed_km_per_s": 1.42, "mean_sound_speed_km_per_s": 1.6, "debye_temperature_K": 178, "minimum_lattice_thermal_conductivity_W_per_m_K": 0.48}, "structure": {"cell": {"a": 5.57, "b": 19.814, "c": 5.564}, "sites": [["Bi", "8c", 0.2442, 0.1871, 0.4975], ["Cu", "4a", 0.2203, 0, 0], ["Cu", "4b", 0, 0.4225, 0.25], ["O", "4b", 0, 0.2505, 0.25], ["O", "4b", 0, 0.7499, 0.25], ["S", "8c", 0.2323, 0.1072, 0.0135]], "relaxed_in": "r²SCAN", "starting_structure": "a calculated one from the Open Quantum Materials Database"}, "ground_state": {"method": "r²SCAN", "program": "dft", "energy_above_hull_meV_per_atom": 86, "magnetic_order": "none"}, "notes_on_the_results": {"notes": ["The crystal is so anisotropic that its polycrystal's shear modulus, and what follows from that, is only a rough guide.", "The remaining notes are on the crystal's structure and ground state.", "The crystal's relaxation began in space group P2_1 with 16 atoms in the primitive cell, and ended within 0.03 Å of the higher symmetry of space group C222_1.", "The crystal lies 86 meV per atom above another structure of this formula, one from OQMD in space group P4/nmm."]}, "run_times": {"this_property": ["r²SCAN relaxation in a fixed cell for the elastic constants, 9 runs (16 atoms, 72 k-points): from 38 s (3 steps) to 2.3 min (8 steps) on 16 vCPUs (Intel Xeon), summing to 11 min."]}}